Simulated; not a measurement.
{"formula": "CaV4O9", "space_group": "P4/n", "property": "infrared spectrum", "method": {"name": "PBEsol+U (U = 2.4 eV on V), from the harmonic vibrations at Γ and the Born charges", "program": "dft", "known_error": "In our tests of r²SCAN on 200 measured infrared and Raman lines of 41 crystals, half of the frequencies were within 1.6% and nine in ten within 7%, soft ones worst, but no intensity was compared with a measurement; none of those tests was in PBEsol+U."}, "notes": ["By symmetry, the optical modes are 10Ag + 10Bg + 11Eg, seen in Raman spectra alone; 10Au + 10Eu, seen in infrared spectra alone; and 9Bu, seen in neither.", "The lines are at their harmonic, transverse frequencies. Stability away from Γ wasn't calculated. Only some are described one by one, mostly the strongest. Intensities are areas, averaged over directions and for a mole of the formula as it's written. A relative one has the largest as 100, and is null where symmetry forbids the line. Brackets give the direction of the field that is absorbed. Only the main shares of the kinetic energy are given. A line with no motion named may still stretch bonds.", "The remaining notes are on the crystal's structure and ground state.", "r²SCAN+U can choose the wrong magnetic order, or give one to a crystal that really has none.", "A U can give moments to a compound with one d electron that really has none, as it does the metal SrVO₃, and VO₂, whose ions really pair."], "caution": "The crystal's structure or ground state is in some doubt; see the notes after the results.", "structure": {"origin_choice": 2, "cell": {"a": 8.303, "c": 5.007}, "sites": [["Ca", "2c", 0.25, 0.25, 0.3361], ["V", "8g", 0.0367, 0.6589, 0.1306], ["O", "2a", 0.25, 0.75, 0], ["O", "8g", 0.0002, 0.3227, 0.5552], ["O", "8g", 0.0434, 0.1431, 0.0334]], "relaxed_in": "r²SCAN+U (U = 1 eV on V)", "starting_structure": "a measured one from the Crystallography Open Database"}, "values": {"infrared_active_lines": 20, "strongest_line_cm-1": 545, "its_intensity_km_per_mol": 5109, "total_intensity_km_per_mol": 9618, "highest_polar_longitudinal_frequency_cm-1": 1059, "lines": [{"frequency_cm-1": 117, "symmetry": "Eu (⊥ c)", "relative_intensity": 0, "raman_active": false, "kinetic_energy": "V 52%, O 46%"}, {"frequency_cm-1": 204, "symmetry": "Au (∥ c)", "relative_intensity": 5, "raman_active": false, "kinetic_energy": "Ca 82%"}, {"frequency_cm-1": 256, "symmetry": "Eu (⊥ c)", "relative_intensity": 5, "raman_active": false, "kinetic_energy": "O 60%, Ca 31%"}, {"frequency_cm-1": 485, "symmetry": "Eu (⊥ c)", "relative_intensity": 8, "raman_active": false, "kinetic_energy": "O 85%, V 15%"}, {"frequency_cm-1": 489, "symmetry": "Au (∥ c)", "relative_intensity": 8, "raman_active": false, "kinetic_energy": "O 69%, V 31%"}, {"frequency_cm-1": 545, "symmetry": "Eu (⊥ c)", "relative_intensity": 100, "raman_active": false, "kinetic_energy": "O 68%, V 32%"}, {"frequency_cm-1": 644, "symmetry": "Eu (⊥ c)", "relative_intensity": 5, "raman_active": false, "kinetic_energy": "O 93%"}, {"frequency_cm-1": 959, "symmetry": "Eu (⊥ c)", "relative_intensity": 5, "raman_active": false, "kinetic_energy": "O 76%, V 24%", "motion": "stretches V–O"}, {"frequency_cm-1": 976, "symmetry": "Au (∥ c)", "relative_intensity": 44, "raman_active": false, "kinetic_energy": "O 76%, V 24%", "motion": "stretches V–O"}, {"frequency_cm-1": 1008, "symmetry": "Ag", "relative_intensity": null, "raman_active": true, "kinetic_energy": "O 74%, V 26%", "motion": "stretches V–O"}], "all_absorbing_lines_cm-1": [117, 130, 186, 202, 204, 232, 256, 256, 300, 319, 341, 427, 485, 489, 544, 545, 637, 644, 959, 976], "their_relative_intensities": [0, 0, 0, 3, 5, 0, 0, 5, 0, 2, 0, 0, 8, 8, 0, 100, 0, 5, 5, 44]}, "ground_state": {"method": "r²SCAN+U", "program": "dft", "energy_above_hull_meV_per_atom": 6, "magnetic_order": "antiferromagnetic", "kind_of_order_is_decided_in_this_method": false}, "notes_on_the_results": {"notes": ["Perturbation theory here doesn't take r²SCAN+U with spin, so the crystal was relaxed again in PBEsol+U, with a U of 2.4 eV on V. These results are for that crystal, and the structure that is given is the one from which it began. The new cell is 0.5% smaller, and its gap on the k-mesh is 2.30 eV.", "The Born charges, as means over directions and each element's atoms, are 2.79 for Ca, 3.31 for V and −1.78 for O.", "The remaining notes are on the crystal's structure and ground state.", "Learned potentials relaxed some other structures of this formula and put them higher, and DFT didn't calculate them, so one may still be lower.", "The magnetic order is undecided, since the lowest states are too close to rank with confidence."]}, "run_times": {"this_property": ["PBEsol+U single point, 3 runs (56 atoms, spin-polarised): from 17 s (3×3×3 k-mesh) to 1.9 min (64 k-points) on 16 vCPUs, summing to 2.5 min.", "PBEsol+U search for the lowest filling of the orbitals (56 atoms, 4 k-points, spin-polarised, light settings): 26 s on 4 vCPUs (AMD EPYC).", "PBEsol+U relaxation (56 atoms, 3×3×3 k-mesh, spin-polarised, 5 steps): 76 s on 16 vCPUs (AMD EPYC).", "PBEsol+U single point with band energies, 2 runs (56 atoms, 64 k-points, spin-polarised): 46 s (bands at 11 k-points) and 70 s (bands at 29 k-points) on 16 vCPUs (AMD EPYC).", "PBEsol+U DFPT Γ-point phonons, permittivity and Born charges with their ground state (56 atoms, 36 k-points, 144-point k-mesh for the field's response in a reduced basis, spin-polarised): 2.6 h on 32 vCPUs (Intel Xeon).", "Together these used 86 vCPU-hours."]}}